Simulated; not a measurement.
{"formula": "KMgAs", "space_group": "P4/nmm", "property": "quasiparticle band gap", "method": {"name": "G₀W₀ from r²SCAN, without phonons or spin–orbit coupling, but for the values that name the coupling", "program": "dft", "known_error": "In our tests on 44 semiconductors without heavy atoms, none an oxide, G₀W₀ from r²SCAN missed the measured band gap by 0.15 eV on average, and was more often too wide."}, "notes": ["For the gap with spin–orbit coupling, each band edge is moved as the coupling moves it in r²SCAN.", "The DFT code gives the quasiparticle levels, and our own scripts extrapolate them in plane waves and k-points and interpolate them onto a denser mesh of k-points."], "caution": "Some of these results are doubtful; see the notes after them.", "structure": {"origin_choice": 2, "cell": {"a": 4.531, "c": 7.699}, "sites": [["K", "2c", 0.25, 0.25, 0.3595], ["Mg", "2a", 0.75, 0.25, 0], ["As", "2c", 0.25, 0.25, 0.8081]], "relaxed_in": "r²SCAN+rVV10", "starting_structure": "a calculated one from the Materials Project"}, "values": {"band_gap_eV": 2.52, "gap_type": "indirect, but nearly direct", "valence_top_at": "Z", "conduction_bottom_at": "Γ", "least_direct_gap_eV": 2.55, "least_direct_gap_at": "Γ", "numerical_error_eV": 0.07, "quasiparticle_weight_at_valence_top": 0.76, "quasiparticle_weight_at_conduction_bottom": 0.79, "gap_between_the_same_states_in_r²SCAN_eV": 1.86, "gap_between_the_same_states_with_bare_exchange_eV": 7.0, "band_gap_with_spin_orbit_eV": 2.43, "least_direct_gap_with_spin_orbit_eV": 2.47}, "ground_state": {"method": "r²SCAN+rVV10", "program": "dft", "energy_above_hull_meV_per_atom": 0, "band_gap_eV": 1.81, "magnetic_order": "none"}, "notes_on_the_results": {"notes": ["G₀W₀ starts from r²SCAN without rVV10, whose gap on this structure is 1.86 eV.", "Other k-points, in another valley or along a flat band, lie so near an edge in energy that whether the gap is direct is too close to tell. Taken at face value, the valence band is 0.04 eV lower at Γ than at Z.", "On 32 k-points, with the screening and the empty bands cut off at 100 eV, G₀W₀'s gap is an unconverged 2.40 eV. Extrapolating the mesh, from 18 and 32 points, changes that by +0.05 eV. Extrapolating the basis, by runs with harder PAW files and cutoffs of up to 260 eV on a coarser mesh, and by a remainder that is fitted to higher cutoffs in small cells, changes it by +0.06 eV. The numerical error is about ±0.07 eV, mostly from the basis."]}, "run_times": {"this_property": ["G₀W₀@r²SCAN quasiparticle energies with their ground state, 6 runs (6 atoms): from 4 s (4 k-points, 393 bands, 100 eV screening cutoff) to 20 s (4 k-points, 1,539 bands, 260 eV screening cutoff) on 4 vCPUs (AMD EPYC), summing to 52 s.", "r²SCAN+rVV10 single point with band energies (6 atoms, 75 k-points, bands at 7 k-points): 7 s on 4 vCPUs (Intel Xeon 6975P-C).", "r²SCAN single point, 2 runs (6 atoms): 5 s (75 k-points) and 7 s (256 k-points) on 4 vCPUs (AMD EPYC).", "r²SCAN single point with band energies, 2 runs (6 atoms, 75 k-points): 6 s (bands at 12 k-points) and 8 s (bands at 63 k-points) on 4 vCPUs (AMD EPYC).", "r²SCAN+SOC single point with band energies (6 atoms, 75 k-points, with a search for the band edges over many further k-points): 11 s on 4 vCPUs (Intel Xeon 6975P-C).", "Together these used 6.4 vCPU-minutes."]}}